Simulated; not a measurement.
{"subject": "Diffusion of one In adatom on Al(100)", "series": ["Adatoms on Al(100), in which the adatom changes", "In adatoms on metals' fcc (100) faces, in which the substrate's metal changes"], "substrate": "The cell has Al₈₀ and one adatom, in 11.28 × 11.28 Å at 90°, and is 23.5 Å high. It was cut from the fcc crystal (a = 3.990 Å in r²SCAN+rVV10), with close-packed rows along x, and its lowest 32 atoms are held. The clean slab was relaxed in each semilocal method, also from one random shake, which found nothing lower by over 0.02 eV. No other reconstruction was tried, whatever the real face does.", "method": {"r²SCAN+rVV10": "Plane-wave PAW in the DFT code, with a cutoff of 450 eV (the middle of a smooth one), 3 × 3 k-points centred on Γ, Gaussian smearing of 0.15 eV extrapolated to zero, and a dipole correction. Sites and saddles were run without spin, unless a test of each found a lower magnetic state. Each site and saddle is converged to 0.03 eV/Å on DFT's own forces, and each saddle's DFT curvature along its path is negative or nearly zero, unless a doubt says otherwise. Forces had an SCF tolerance of 1e-6 eV an atom, which is looser than the default. Each energy had the default, and the program's search for lower electronic states.", "PBEsol": "Converged in the same way at its own lattice constant (+0.6%), with a cutoff of 420 eV. Its points began at r²SCAN+rVV10's, and it had no search of its own for other sites or paths.", "RPBE": "Converged in the same way at its own lattice constant (+1.9%), with a cutoff of 420 eV. r²SCAN+rVV10's points didn't give its barriers, so it had a search of its own, from those paths.", "search": "The learned potential PET-MAD-S v1.6.0, corrected to this case's 15 r²SCAN+rVV10 points, proposed the structures. From 4 unlike places it found 1 site and traced 1 path between sites, and 2 exchanges with one surface atom, of which DFT followed the lowest if it came within about 0.6 eV of the hops. Every energy here is DFT's, but which sites a saddle joins, and the stability of each point in other directions, rest on that corrected potential.", "left_out": "The energies have no zero-point or thermal part, and no spin–orbit coupling. The cell is neutral, and the surface has no defects but those named."}, "known_errors": ["Against 87 measured barriers on flat faces, mostly of metals, r²SCAN+rVV10's median error is 26% (0.08 eV), more often too high than too low, which misses our mark of 20%. Between cases that share an adatom or a substrate and differ by over 0.1 eV, it has the right order in 169 of 186 pairs, with a mean error of 47% of the mean difference. The measurements have errors too, and those of different laboratories sometimes differ severalfold. On the 67 that all three have, the median errors are 25% in r²SCAN+rVV10, 26% in PBEsol and 19% in RPBE.", "Against 26 measured adsorption energies of metal atoms, nearly all on metals, r²SCAN+rVV10's median error is 26% (0.53 eV; always guessing the measured median gives 15%), and it binds too strongly in 21. That misses our mark of 10%.", "A harder search from other starts, begun on another potential, was made for 24 random cases of this sort. It changed none of 31 barriers by over 0.03 eV, and 2 more had a value in only one of the searches. Rearranged structures are only met by chance, and it met one over 0.1 eV below the usual search's lowest in 1 of those cases. In one its lowest site was 1.6 eV (20%) higher.", "In 15 random cases on flat metals, two more layers with a finer k-mesh and more vacuum changed barriers by a mean of 0.01 eV (2% of their mean size) and at most 0.03 eV, and adsorption energies by a mean of 0.04 eV (1% or less of their mean size) and at most 0.14 eV. In 1 case the larger cell gave no barrier. In one more the two cells' lowest sites were unlike structures, 2.8 eV apart.", "In 11 random cases on flat metals, a wider cell changed barriers by a mean of 0.01 eV (3% of their mean size) and at most 0.07 eV, and adsorption energies by a mean of 0.04 eV (1% of their mean size) and at most 0.11 eV. In one more the two cells' lowest sites were unlike structures, 1.1 eV apart."], "meanings": "An adsorption energy is from the clean slab and the free atom, and is negative where the atom binds. A barrier for hopping is the highest saddle on the lowest route that was found from the adatom's lowest site to a copy of it, less that site's energy. A structure counts as rearranged, and not as a site, if an atom of the slab has left its place, or if the adatom lies over 2 Å below where it would touch the slab from above (by covalent radii). In an exchange the adatom takes a surface atom's place, and that atom becomes the adatom. Its barrier also counts from the lowest site.", "energies_eV": {"barrier for hopping, in the easiest direction": {"r²SCAN+rVV10": 0.305, "PBEsol": 0.304, "RPBE": 0.233}, "barrier for exchange with a surface atom": {"r²SCAN+rVV10": 0.549, "PBEsol": 0.45}, "adsorption energy": {"r²SCAN+rVV10": -2.696, "PBEsol": -2.766, "RPBE": -2.188}}, "agreement_between_methods": ["The barrier for hopping spans 0.072 eV among these 3 methods, or 26% of their mean size.", "The adsorption energy spans 0.578 eV among these 3 methods, or 23% of their mean size.", "Of the easiest hop and exchange, the easiest hop is lower in r²SCAN+rVV10 and PBEsol.", "They agree on the sign of each energy that more than one of them gives."], "rates_per_second": {"about": "At 25, 100, 250 and 400 °C, for crossing one copy of that saddle from the site that its barrier counts from, by transition-state theory with no tunnelling or recrossing. Every method takes r²SCAN+rVV10's prefactors, which treat the adatom alone, on a held slab, as a quantum harmonic oscillator. The prefactors haven't been checked against measurements, and an error of 0.1 eV in a barrier changes a rate 49-fold at 25 °C and 5.6-fold at 400 °C.", "hopping, in the easiest direction": {"prefactor": "1.8e12, 1.8e12, 1.8e12, 1.8e12 (from vibrations of 1.7, 1.7 and 2.5 THz at the site, and 1.5 and 2.7 THz across the saddle)", "r²SCAN+rVV10": "1.3e7, 1.4e8, 2.1e9, 9.5e9", "PBEsol": "1.3e7, 1.4e8, 2.2e9, 9.7e9", "RPBE": "2.1e8, 1.3e9, 1.0e10, 3.3e10", "fastest_over_slowest": "16, 9.4, 4.9, 3.5"}, "exchange with a surface atom": {"prefactor": "1.8e12, 1.8e12, 1.8e12, 1.8e12 (assumed to be that for hopping in the easiest direction, so these rates may be tenfold off or more)", "r²SCAN+rVV10": "9.6e2, 7.0e4, 9.4e6, 1.4e8", "PBEsol": "4.5e4, 1.5e6, 8.4e7, 7.8e8", "fastest_over_slowest": "47, 22, 9, 5.5"}}, "routes_in_r²SCAN+rVV10": {"barrier for hopping, in the easiest direction": "Routes of this height span the whole plane. On the corrected potential one of them has 1 move, of 2.8 Å, and advances by (0.0, 2.8) Å.", "barrier for exchange with a surface atom": "On the corrected potential the Al atom that is pushed out ends 4.2 Å from where the adatom was."}, "sites_and_saddles_in_r²SCAN+rVV10": {"lowest site": {"place": "a fourfold hollow", "nearest_neighbours_A": "3 Al at 2.97, 1 Al at 2.98", "height_over_the_clean_slab's_outermost_atom_A": 2.19, "most_displaced_atom_of_the_slab": "Al, by 0.04 Å", "adatom's_Hirshfeld_moment_muB": 0.0, "change_in_the_work_function_eV": 0.02, "atoms_around_the_adatom_A": "In 0.00 0.00 0.00; Al 1.44 1.44 -2.17; Al -1.43 1.44 -2.18; Al 1.44 -1.43 -2.17; Al -1.43 -1.44 -2.18; Al 0.00 0.00 -4.21"}, "saddle of the hop": {"energy_over_the_lowest_site_eV": 0.305, "place": "a bridge", "nearest_neighbours_A": "2 Al at 2.89", "height_over_the_clean_slab's_outermost_atom_A": 2.42, "most_displaced_atom_of_the_slab": "Al, by 0.09 Å", "adatom's_Hirshfeld_moment_muB": 0.0, "change_in_the_work_function_eV": -0.1, "adatom's_rough_share_of_the_motion_along_the_path": 0.97, "atoms_around_the_adatom_A": "In 0.00 0.00 0.00; Al -1.46 0.00 -2.49; Al 1.47 0.00 -2.49; Al -1.40 -2.81 -2.39; Al 1.40 -2.81 -2.39; Al -1.40 2.81 -2.39; Al 1.40 2.81 -2.39"}, "saddle of the exchange": {"energy_over_the_lowest_site_eV": 0.549, "nearest_neighbours_A": "1 Al at 2.71, 2 Al at 2.73, 1 Al at 3.16", "height_over_the_clean_slab's_outermost_atom_A": 0.86, "most_displaced_atom_of_the_slab": "Al, by 2.44 Å, with its neighbours 3 Al at 2.60, 1 In at 2.71 Å", "adatom's_Hirshfeld_moment_muB": 0.0, "change_in_the_work_function_eV": -0.16, "adatom's_rough_share_of_the_motion_along_the_path": 0.66, "atoms_around_the_adatom_A": "In 0.00 0.00 0.00; Al -1.87 -1.87 0.55; Al 2.53 -0.52 -0.88; Al -0.52 2.53 -0.88; Al 0.94 0.94 -2.87; Al 2.36 2.36 -0.86; Al -0.34 -3.42 -0.86; Al -3.43 -0.34 -0.86; Al 0.97 -1.89 -2.87; Al -1.89 0.97 -2.87; Al -1.87 -1.87 -2.70; Al 2.39 -3.33 -0.87; Al -3.34 2.39 -0.87"}, "end of the exchange": {"nearest_neighbours_A": "1 Al at 2.77, 2 Al at 2.82, 1 Al at 3.11, 2 Al at 3.12, 2 Al at 3.23", "height_over_the_clean_slab's_outermost_atom_A": 0.52, "most_displaced_atom_of_the_slab": "Al, by 2.85 Å, with its neighbours 1 Al at 2.64, 2 Al at 2.74, 1 In at 2.77 Å", "place": "in the place of the atom that it pushed out", "adatom's_Hirshfeld_moment_muB": 0.0, "change_in_the_work_function_eV": -0.01, "atoms_around_the_adatom_A": "In 0.00 0.00 0.00; Al -1.73 -1.73 1.31; Al -0.18 2.77 -0.52; Al 2.77 -0.18 -0.52; Al 1.25 1.25 -2.56; Al -3.08 -0.15 -0.48; Al -0.15 -3.08 -0.48; Al 1.24 -1.59 -2.53; Al -1.59 1.24 -2.53; Al -1.59 -1.59 -2.45; Al 2.66 2.66 -0.51; Al -3.01 2.64 -0.51; Al 2.65 -3.01 -0.51"}}, "in_the_other_searches": {"RPBE": {"lowest site": {"place": "a fourfold hollow", "nearest_neighbours_A": "4 Al at 3.09", "size_of_the_adatom's_moment_muB": 0.0}, "saddle of the easiest hop": {"place": "a bridge", "nearest_neighbours_A": "2 Al at 2.98", "size_of_the_adatom's_moment_muB": 0.0}}}, "clean_surface": {"work_function_eV": {"r²SCAN+rVV10": 4.42, "PBEsol": 4.35, "RPBE": 4.24}}, "free_atom": {"moment_muB": {"r²SCAN+rVV10": 1.0, "PBEsol": 1.0, "RPBE": 1.0}}, "run_times": ["r²SCAN+rVV10 relaxation of a bulk metal in the DFT code (1 atoms): 7 s on 8 vCPUs (AMD EPYC).", "r²SCAN+rVV10 relaxation of a clean slab (80 atoms): 103 s on 16 vCPUs (AMD EPYC).", "search for sites and paths on the learned potential PET-MAD-S v1.6.0 (81 atoms): 87 s on 8 vCPUs (Intel Xeon).", "r²SCAN+rVV10 single points that steer the search in the DFT code, 3 runs (81 atoms): 10 to 13 s each on one H100.", "search for sites and paths on the learned potential PET-MAD-S v1.6.0, corrected to the DFT points so far, 5 runs (81 atoms): 195 to 362 s each on 8 vCPUs (AMD EPYC).", "r²SCAN+rVV10 points that settle a minimum, and its search for lower states, in the DFT code, 2 runs (81 atoms): 24 to 27 s each on one H100.", "r²SCAN+rVV10 points that settle a saddle, and its search for lower states, in the DFT code, 2 runs (81 atoms): 28 to 33 s each on one H100.", "r²SCAN+rVV10 single point of a clean slab, with the search for lower states, in the DFT code (80 atoms): 111 s on 16 vCPUs (AMD EPYC).", "r²SCAN+rVV10 states of a free atom in the DFT code (1 atoms): 169 s on 8 vCPUs (AMD EPYC).", "r²SCAN+rVV10 single points for the adatom's vibrations in the DFT code, 2 runs (81 atoms): 18 to 24 s each on one H100.", "PBEsol relaxation of a bulk metal in the DFT code (1 atoms): 5 s on 8 vCPUs (AMD EPYC).", "PBEsol relaxation of a clean slab, 2 runs (80 atoms): 9 to 56 s each on 16 vCPUs (AMD EPYC).", "PBEsol single point of a clean slab, with the search for lower states, in the DFT code (80 atoms): 77 s on 16 vCPUs (AMD EPYC).", "PBEsol states of a free atom in the DFT code (1 atoms): 49 s on 8 vCPUs (AMD EPYC).", "PBEsol points that settle a minimum, and its search for lower states, in the DFT code (81 atoms): 21 s on one H100.", "PBEsol points that settle a saddle, and its search for lower states, in the DFT code, 2 runs (81 atoms): 26 to 42 s each on one H100.", "RPBE relaxation of a bulk metal in the DFT code (1 atoms): 6 s on 8 vCPUs (AMD EPYC).", "RPBE relaxation of a clean slab, 2 runs (80 atoms): 12 to 65 s each on 16 vCPUs (AMD EPYC).", "RPBE single point of a clean slab, with the search for lower states, in the DFT code (80 atoms): 87 s on 16 vCPUs (AMD EPYC).", "RPBE states of a free atom in the DFT code (1 atoms): 86 s on 8 vCPUs (AMD EPYC).", "RPBE points that settle a minimum, and its search for lower states, in the DFT code (81 atoms): 23 s on one H100.", "RPBE points that settle a saddle, and its search for lower states, in the DFT code, 2 runs (81 atoms): 23 to 33 s each on one H100.", "RPBE single points that steer the search in the DFT code (81 atoms): 9 s on one H100."]}